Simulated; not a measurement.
{"formula": "RbFeCl3·2H2O", "space_group": "Pcca", "property": "magnetic ordering temperature, exchange couplings and magnons", "method": {"name": "r²SCAN+U (U = 2.5 eV on Fe) fit to collinear orders' energies, with a classical Monte Carlo", "program": "The DFT code and UppASD 6.0.2", "known_error": "On oxides and fluorides with a U it was mostly too low, and came within a quarter of the measured ordering temperature for 7 of 9 in our first test but only 1 of 11 in a second, where it gave 0.1 to 2 times the measured one, and it was far too high for a ferromagnetic iodide."}, "notes": ["These values belong to the calculated collinear order, which may well not be the real one, and another order would have others.", "The couplings are from the energies of collinear orders, with the relaxed crystal held. 14 runs were made, in cells of up to 88 atoms. The k-meshes have 8 to 18 points.", "The model leaves out anisotropy, which can hold a collinear order against a small gain.", "The Curie–Weiss temperature is much rougher than an ordering temperature, and can have the wrong sign where couplings compete.", "A coupling's neighbours are the number of such pairs that an atom of its first site has, on average.", "With the same couplings, quantum spins S would have mean-field and Curie–Weiss temperatures (S + 1)/S times as large as these classical ones.", "With a U the couplings and magnons may still be too strong. Classical spins order too low, which can hide that in the temperature.", "The remaining notes are on the crystal's structure and ground state.", "In our tests on five chlorides and bromides, the gap in r²SCAN with a U was up to 1.5 eV too narrow.", "r²SCAN+U can choose the wrong magnetic order, or give one to a crystal that really has none."], "caution": "Some of these results are doubtful; see the notes after them.", "structure": {"cell": {"a": 8.923, "b": 6.907, "c": 11.308}, "sites": [["Rb", "4d", 0.25, 0, 0.1517], ["Fe", "4c", 0, 0.4693, 0.25], ["O", "8f", 0.0717, 0.3146, 0.8691], ["H", "8f", 0.0227, 0.3041, 0.9462], ["H", "8f", 0.1791, 0.299, 0.8835], ["Cl", "4e", 0.25, 0.5, 0.1486], ["Cl", "8f", 0.0869, 0.2129, 0.3904]], "relaxed_in": "r²SCAN+U (U = 2.5 eV on Fe)", "starting_structure": "a measured one, of the deuterated compound, from the Crystallography Open Database"}, "values": {"neel_temperature_K": null, "mean_field_temperature_K": null, "curie_weiss_temperature_K": -40, "model_keeps_the_order": false, "magnon_bandwidth_meV": null, "mean_spins_with_what_they_induce_μB": {"Fe": 4.0}, "chief_couplings": [{"pair": "Fe–Fe", "distance_Å": 4.48, "neighbours": 2, "spins": "opposed", "J_meV": -4.98}, {"pair": "Fe–Fe", "distance_Å": 5.67, "neighbours": 2, "spins": "opposed", "J_meV": -0.02}, {"pair": "Fe–Fe", "distance_Å": 6.91, "neighbours": 2, "spins": "parallel", "J_meV": -0.06}, {"pair": "Fe–Fe", "distance_Å": 7.2, "neighbours": 4, "spins": "parallel", "J_meV": -0.01}, {"pair": "Fe–Fe", "distance_Å": 7.87, "neighbours": 2, "spins": "opposed", "J_meV": -0.03}, {"pair": "Fe–Fe", "distance_Å": 8.6, "neighbours": 2, "spins": "opposed", "J_meV": -0.01}, {"pair": "Fe–Fe", "distance_Å": 8.92, "neighbours": 2, "spins": "parallel", "J_meV": -0.01}]}, "ground_state": {"method": "r²SCAN+U", "program": "dft", "energy_above_hull_meV_per_atom": 0, "magnetic_order": "antiferromagnetic"}, "notes_on_the_results": {"notes": ["They are fitted to E = −Σ J e·e over pairs of unit vectors, so a positive J favours parallel spins. There are 7 couplings, out to 8.9 Å, which take in those of longer bonds. The fit has no separate term for one bond within that reach, at 8.58 Å, so its coupling is either missing or taken in by others. The fit misses the energies by 0.00 meV per spin, where those energies span 10 meV per spin.", "All of one atom's couplings add up to: Fe +9.85 meV. In such a sum each counts as positive where it favours this order. In the model, parallel spins lie 10 meV per spin above this order, with the structure held.", "Cooled in UppASD, the model ends in another collinear order, 0.09 meV per spin below this order. That gain is 1.8% of the cooled state's energy. In that state the Fe–Fe pairs at 6.91 Å that are parallel in this order have a mean cosine of −1.00, and the Fe–Fe pairs at 7.87 Å that are opposed in this order have a mean cosine of +1.00.", "In a classical Monte Carlo (UppASD) the cooled state orders at 5.4 K, against 39 K in mean field. Since that state isn't the collinear order that was calculated, neither of its temperatures is given as a value. Its couplings of over a twentieth of the strongest join the spins only into chains. The Monte Carlo's figure then rests on what little holds the order together, and on the shape of the sample that was simulated, so it isn't given as a value. Whether and where the real crystal orders would also depend on quantum fluctuations and on the anisotropy, which is left out."]}, "run_times": {"this_property": ["r²SCAN+U single point, 14 runs (spin-polarised): from 14 s (44 atoms, 18 k-points) to 54 s (88 atoms, 8 k-points) on 16 vCPUs (AMD EPYC), summing to 6.7 min.", "UppASD, classical Heisenberg Monte Carlo temperature scan with the model's ground state (4 spins and 32 couplings per cell, supercells of some thousands of spins): 55 s on 16 vCPUs (AMD EPYC).", "Together these used 2.0 vCPU-hours."]}}